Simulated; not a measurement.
{"material": "amorphous Zn₆₀Sn₂₃In₁₇ oxide", "nominal_atomic_percent": {"In": 7.34, "O": 56.8, "Sn": 9.94, "Zn": 25.92}, "how_its_cells_were_made": "The learned potential PET-MAD-S 1.6 cooled 6 melts of about 101 atoms (starting temperature 3300 to 4000 K) at 74 to 88 K/ps, with its pressure corrected to DFT's, to 45% of their starting temperature, and then to 300 K in a few ps. VASP, in r²SCAN+rVV10 without spin, then relaxed each glass's atoms and volume at 0 K. Springs kept the hot anions from pairing. So fast a quench leaves more disorder than a real glass has, and the composition may really crystallise or unmix.", "cell": "Number 4 of 6. One cell's values scatter about the glass's.", "atoms_in_the_cell": {"In": 8, "O": 58, "Sn": 10, "Zn": 26}, "structure": {"method": "A learned potential's quench, last relaxed in r²SCAN+rVV10 by our DFT code.", "cubic_cell_side_angstrom": 10.79, "positions_angstrom": {"In": [[2.57, 5.45, 7.7], [1.5, 1.33, 1.87], [1.33, 9.88, 4.71], [6.59, 1.38, 6.61], [8.45, 6.99, 7.57], [2.96, 8.39, 10.11], [7.59, 9.88, 4.45], [9.88, 4.58, 2.79]], "O": [[0.48, 3.19, 2.01], [7.98, 5.21, 9.66], [6.93, 10.76, 8.18], [10.11, 7.22, 8.81], [4.71, 6.97, 9.8], [3.82, 9.93, 8.86], [4.51, 4.84, 7.32], [8.02, 8.7, 6.27], [6.98, 7.86, 8.83], [1.55, 1.21, 8.86], [4.1, 6.9, 3.57], [0.85, 8.95, 10.72], [3.13, 8.6, 1.34], [5.34, 3.88, 10.28], [2.38, 4.88, 9.66], [3.26, 1.58, 5.91], [0.21, 3.85, 4.62], [10.58, 0.91, 0.64], [5.67, 2.3, 4.85], [10.66, 8.82, 5.89], [8.48, 7.36, 0.6], [2.57, 2.45, 0.47], [7.81, 0.7, 2.83], [1.47, 6.41, 6.13], [5.68, 1.07, 0.18], [2.92, 1.82, 3.38], [9.28, 5.07, 7.0], [8.54, 0.62, 5.73], [3.15, 5.12, 1.47], [2.11, 9.96, 6.71], [0.77, 10.36, 2.72], [6.01, 5.14, 4.3], [0.12, 5.69, 1.14], [4.98, 7.88, 6.62], [5.5, 3.29, 2.18], [3.24, 4.49, 4.45], [8.21, 2.29, 9.82], [9.83, 10.11, 8.75], [9.85, 2.44, 7.39], [3.4, 9.7, 4.21], [1.12, 7.74, 3.59], [8.39, 3.59, 1.66], [6.98, 3.28, 7.35], [8.34, 10.16, 0.33], [6.91, 6.13, 6.51], [9.05, 9.0, 3.19], [6.4, 8.26, 3.61], [6.14, 5.96, 1.4], [5.84, 8.86, 0.98], [1.64, 3.68, 6.88], [0.65, 1.26, 5.02], [10.59, 3.81, 9.87], [5.8, 10.51, 5.55], [4.72, 1.63, 8.07], [8.97, 6.16, 3.86], [5.17, 10.7, 2.68], [8.43, 3.31, 4.45], [2.35, 7.51, 8.33]], "Sn": [[2.99, 0.68, 7.69], [4.39, 0.74, 4.37], [2.03, 2.88, 4.91], [1.46, 4.24, 0.55], [4.54, 8.72, 2.74], [8.63, 3.7, 8.46], [9.75, 2.2, 5.41], [6.7, 10.69, 1.34], [4.7, 5.06, 2.76], [6.56, 7.3, 10.7]], "Zn": [[5.82, 7.02, 5.04], [4.47, 2.5, 0.71], [2.34, 6.44, 4.34], [9.57, 2.56, 0.46], [7.85, 5.0, 5.25], [7.97, 7.38, 2.56], [9.64, 10.48, 1.97], [1.21, 8.56, 1.84], [4.99, 4.04, 5.58], [5.52, 6.48, 7.91], [0.17, 5.0, 6.19], [3.39, 8.64, 7.04], [5.39, 0.24, 9.33], [0.74, 2.87, 8.44], [9.71, 5.89, 10.42], [7.08, 2.63, 3.16], [9.63, 8.64, 10.19], [0.53, 10.75, 9.88], [10.1, 7.72, 4.33], [4.08, 5.31, 10.54], [0.65, 7.9, 7.44], [6.35, 9.15, 7.24], [6.97, 4.2, 0.51], [8.39, 0.45, 9.42], [9.4, 9.98, 6.91], [5.34, 3.44, 8.47]]}}, "density": {"method": "The volume that VASP's r²SCAN+rVV10 gave after the learned potential's quench.", "known_error": "It was 4% from the measured density (root mean square) in 45 oxide glasses and dense films.", "g_per_cm3": 6.26}, "thermal_conductivity": {"method": "Calculated by the harmonic theory of Allen and Feldman, in r²SCAN+rVV10 without spin, by our plane-wave PAW DFT code. That relaxed the cell's atoms again at its volume, to 0.003 eV/Å, and found its force constants by perturbation theory, at 500 eV and Γ. They were interpolated to 4×4×4 wavevectors, with the long-ranged forces of the Born charges. A mode's diffusivity sums its couplings to the others by the heat flux, and we gave that sum's delta function a Gaussian's standard deviation of 0.94 meV, which is four spacings of the lower half of the modes. The modes have Bose–Einstein statistics, and the structure is frozen at every temperature. Anharmonicity, the long free paths of sound waves, any electrons' heat and a film's interfaces are left out.", "known_error": "It usually reads low, and it failed its check on films. For about 55 bulk oxide glasses at room temperature, it gave a median 0.8 of the measured value, and 0.65 to 1.1 for eight in ten. About a quarter of those were measured as diffusivities, which we multiplied by our own heat capacities. For 19 oxide and nitride films the median was 0.8 too, but that range was 0.5 to 1.6, and it predicted the changes between one laboratory's films no better than assuming none. In–Zn and In–Ga–Zn oxides read 0.45 to 0.75, and no oxide of Hf or Zr could be checked. Other temperatures are nearly unchecked, and the cold values can be much lower still, as Si₃N₄'s was at 100 K.", "at_300_k_w_per_m_k": 0.834, "along_x_y_and_z_at_300_k_w_per_m_k": [0.861, 0.779, 0.863], "by_temperature_w_per_m_k": {"100 K": 0.488, "150 K": 0.63, "200 K": 0.725, "250 K": 0.79, "300 K": 0.834, "400 K": 0.887, "500 K": 0.915, "600 K": 0.932}}, "dielectric_response": {"method": "Perturbation theory in r²SCAN+rVV10 by our DFT code, on a shifted 2×2×2 mesh, with the ions' part from the harmonic modes at Γ. One soft mode can dominate that part in a cell.", "known_error": "These weren't themselves checked against measurements. In 356 oxide cells both constants were a median 2% above those of a method in VASP, whose static constant erred by about 25% against measured oxides. That one was 1.6 to 1.8 times too high for five of nine films with much La or Zr, and only 0.4 to 0.6 of the four highest measured constants, those of Nb₂O₅, SrTa₂O₆, LaLuO₃ and a bismuth borate.", "electronic_dielectric_constant": 4.39, "static_dielectric_constant": 14.5, "mean_born_charges_e": {"In": 3.23, "O": -2.09, "Sn": 3.98, "Zn": 2.15}}, "run_times": ["r²SCAN+rVV10 relaxation, perturbation theory with a field and Allen–Feldman sums in our DFT code (102 atoms): 605 s on 16 vCPUs (AMD EPYC)."]}